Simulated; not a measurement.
{"formula": "Hf2TiNi2Rh2As4", "space_group": "Pm", "property": "band gap", "method": {"name": "HSE06, without phonons or spin–orbit coupling", "program": "dft", "known_error": "In our tests HSE06 closed several narrow gaps, of up to 0.3 eV, and an optical one of 0.75 eV. A zero can also be false where the real crystal has a lower symmetry."}, "structure": {"cell": {"a": 6.339, "b": 3.802, "c": 7.333, "beta": 89.87}, "sites": [["Hf", "1a", 0, 0, 0], ["Hf", "1b", 0.074, 0.5, 0.6284], ["Ti", "1a", 0.5188, 0, 0.1371], ["Ni", "1a", 0.916, 0, 0.3691], ["Ni", "1b", 0.1727, 0.5, 0.2585], ["Rh", "1a", 0.3758, 0, 0.7476], ["Rh", "1b", 0.7077, 0.5, 0.8884], ["As", "1a", 0.2982, 0, 0.4213], ["As", "1a", 0.7598, 0, 0.6678], ["As", "1b", 0.3091, 0.5, 0.9569], ["As", "1b", 0.7829, 0.5, 0.2264]], "relaxed_in": "r²SCAN", "starting_structure": "a calculated one from the Open Quantum Materials Database"}, "values": {"band_gap_eV": 0.0}, "ground_state": {"method": "r²SCAN", "program": "dft", "energy_above_hull_meV_per_atom": 48, "band_gap_eV": 0.0, "band_gap_with_spin_orbit_eV": 0.0, "magnetic_order": "none"}, "run_times": {"this_property": ["HSE06 single point with band energies (11 atoms, 105 k-points, bands at 14 k-points): 8.8 min on 16 vCPUs (AMD EPYC)."]}}